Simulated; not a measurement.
{"formula": "ZrTiIn2", "space_group": "P4/mmm", "property": "plasma frequency and Fermi velocity", "method": {"name": "r²SCAN", "program": "The DFT code and BoltzTraP2 26.3.1", "known_error": "In our tests on 28 metals, its plasma frequencies missed the measured ones by 13% in the median and were mostly too high, most of all in the magnets Fe and FeSn, at 1.7 and 2.6 times the measured."}, "notes": ["BoltzTraP2 interpolated the bands from 234 irreducible k-points. The sums over the Fermi surface are at 300 K, without spin–orbit coupling. The plasma frequency is Drude's, unscreened. All electrons are taken to have one mean free path λ, which isn't calculated. Correlations that make electrons heavier are left out.", "These are the figures of the magnetic order that is given, and can change much with that order.", "The remaining notes are on the crystal's structure and ground state.", "r²SCAN can give a metal moments that are too large, or that the real one lacks, and can choose the wrong order."], "caution": "The crystal's structure or ground state is in some doubt; see the notes after the results.", "structure": {"cell": {"a": 3.059, "c": 8.835}, "sites": [["Zr", "1a", 0, 0, 0], ["Ti", "1b", 0, 0, 0.5], ["In", "2h", 0.5, 0.5, 0.2604]], "relaxed_in": "r²SCAN", "starting_structure": "a calculated one from the Alexandria database"}, "values": {"plasma_frequency_eV": 3.91, "rms_fermi_velocity_1e5_m_per_s": 4.88, "resistivity_times_mean_free_path_1e-16_ohm_m2": 18.2, "lowest_plasma_frequency_eV": 2.56, "highest_plasma_frequency_eV": 4.44, "resistivity_times_mean_free_path_along_best_axis_1e-16_ohm_m2": 14.6, "resistivity_times_mean_free_path_along_worst_axis_1e-16_ohm_m2": 36.3, "spin_polarisation_of_current_percent": -24}, "ground_state": {"method": "r²SCAN", "program": "dft", "energy_above_hull_meV_per_atom": 26, "magnetic_order": "ferromagnetic", "kind_of_order_is_decided_in_this_method": false}, "notes_on_the_results": {"notes": ["The plasma frequency is 4.44 eV in the ab plane and 2.56 along c, with a root mean square of 3.91.", "The resistivity times λ is 14.6 × 10⁻¹⁶ Ω m² in the ab plane and 36.3 along c, with a harmonic mean of 18.2.", "The mean plasma frequency is 2.41 eV for the majority spin and 3.08 eV for the minority spin, which add in squares. In these sums the two spins have 0.30 and 0.21 states per eV and atom, with root-mean-square velocities of 3.92 and 6.01 × 10⁵ m/s. With one relaxation time, the current's spin polarisation is 24%, in favour of the minority spin.", "The remaining notes are on the crystal's structure and ground state.", "The crystal lies 26 meV per atom above another structure of this formula, one from Alexandria in space group P4/mmm too but with its atoms arranged differently.", "The magnetic order is undecided, since the lowest states are too close to rank with confidence.", "A non-collinear magnetic order, of which none was calculated, is likely to be lower."]}, "run_times": {"this_property": ["r²SCAN single point with band energies, 3 runs (4 atoms, 2,560 k-points, spin-polarised): from 11 s (bands at 234 k-points) to 25 s (bands at 320 k-points) on 16 vCPUs (Intel Xeon), summing to 52 s.", "BoltzTraP2, band interpolation and Boltzmann transport, 2 runs (4 atoms, 9 bands): 9 s (98 irreducible k-points) and 9 s (234 irreducible k-points) on 4 vCPUs (AMD EPYC).", "Together these used 15 vCPU-minutes."]}}